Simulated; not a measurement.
{"formula": "K2Tl3InI6", "space_group": "C2/m", "property": "Bader charges", "method": {"name": "r²SCAN+rVV10, with Bader's analysis of the density", "program": "our DFT code", "known_error": "In our tests on over 100 crystals, our DFT code's and VASP's mean charges of an element differed by 0.01 e in the median, and by about 0.3 e at most, in perchlorates, where our DFT code's match a calculation with all the electrons."}, "notes": ["Sites are numbered by element in the order of the structure's list, and are given only where an element's atoms differ by 0.05 e or more.", "A Bader charge is not an oxidation state: in a salt it's usually smaller, and in an alloy it also counts how the atoms share the space.", "Our own script averages the atoms' charges, and gives any maximum of the density on a bond between two like atoms of a non-metal or metalloid to those atoms.", "The values leave out spin–orbit coupling.", "The remaining notes are on the crystal's structure and ground state.", "Without spin–orbit coupling, the gap in r²SCAN+rVV10 of a halide of Tl or Pb is typically about 10% too narrow.", "With spin–orbit coupling a gap in r²SCAN+rVV10 is usually too narrow, so it needn't be nearer the real one than the gap without."], "values": {"mean_charges_e": {"K": 0.82, "Tl": 0.59, "In": 0.63, "I": -0.68}, "charges_of_unlike_sites_e": {"I1": -0.68, "I2": -0.71, "I3": -0.64}, "mean_basin_volumes_Å3": {"K": 22.6, "Tl": 34.1, "In": 32.8, "I": 54.4}}, "structure": {"cell": {"a": 21.49, "b": 4.911, "c": 9.871, "beta": 103.47}, "sites": [["K", "4i", 0.3338, 0, 0.1664], ["Tl", "2a", 0, 0, 0], ["Tl", "4i", 0.3329, 0, 0.6654], ["In", "2c", 0, 0, 0.5], ["I", "4i", 0.1659, 0, 0.5849], ["I", "4i", 0.1671, 0, 0.0835], ["I", "4i", 0.5002, 0, 0.7481]], "relaxed_in": "r²SCAN+rVV10", "starting_structure": "a calculated one from the Alexandria database"}, "ground_state": {"method": "r²SCAN+rVV10", "program": "our DFT code", "energy_above_hull_meV_per_atom": 24, "magnetic_order": "none"}, "run_times": {"this_property": ["Our DFT code, r²SCAN+rVV10 single point with Bader charges (12 atoms, 96 k-points): 20 s on 16 vCPUs (Intel Xeon)."]}}